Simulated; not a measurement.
{"formula": "Na2Mg2RuH8", "space_group": "Pbam", "property": "phonon spectrum", "method": {"name": "harmonic phonons by finite displacements in r²SCAN", "program": "The DFT code for the forces and phonopy 4.13 for the interpolation, with our own scripts for the force constants and sums", "known_error": "In our tests of r²SCAN on insulators without moments, the highest optical frequency at Γ, without any longitudinal shift, was typically 1.3% from the measured one (91 crystals) and the entropy at 298 K 1.2% (62), with nine in ten within about 6 and 4%, but one soft polar mode was 30% too low."}, "notes": ["The force constants are from frozen waves at 8 distinct wavevectors, on a superlattice that is at least 9 Å across.", "The LO–TO splitting is from Born charges and ε∞ found by perturbation theory with r²SCAN.", "On a superlattice under 10 Å across the displacements may be off by 5% or more, since it has few of the long waves on which they rest.", "The sums over the modes are given whether or not the crystal survives to each temperature, and leave out anharmonicity and thermal expansion.", "An instability between the calculated wavevectors could be missed, as could a weak one to a uniform strain.", "The Debye temperature is that of a Debye spectrum with the same mean frequency, and can lie far from the usual one, which rests on the sound waves.", "The dispersion's lines are in the reciprocal axes of the conventional cell, and run from Γ up to the wave that doubles the primitive cell. A point with * is interpolated, which is least sure for the lowest branches, and can make a real mode imaginary. At ζ = 0 the longitudinal modes have their shift for that direction. On a superlattice under 10 Å across, a low mode with * can be off by half or more, as one was in our test of HfVGe.", "Wavevectors q are in the reciprocal axes of the conventional cell.", "The remaining notes are on the crystal's structure and ground state.", "The gap in r²SCAN is typically 20 to 30% too narrow, by our tests."], "structure": {"cell": {"a": 5.337, "b": 11.005, "c": 4.619}, "sites": [["Na", "4g", 0.0016, 0.3595, 0], ["Mg", "4h", 0.041, 0.868, 0.5], ["Ru", "2a", 0, 0, 0], ["H", "4g", 0.0394, 0.847, 0], ["H", "4h", 0.1434, 0.2808, 0.5], ["H", "8i", 0.2264, 0.0137, 0.2528]], "relaxed_in": "r²SCAN", "starting_structure": "a calculated one from the Materials Cloud three-dimensional crystals database, as copied in the data set Massive Atomic Diversity"}, "values": {"has_imaginary_modes": false, "highest_frequency_cm-1": 1929, "optical_frequencies_at_gamma_cm-1": [77, 88, 91, 93, 114, 119, 126, 134, 153, 162, 163, 170, 178, 194, 198, 198, 205, 214, 217, 232, 242, 254, 254, 255, 269, 283, 296, 315, 340, 365, 372, 495, 503, 516, 522, 596, 600, 638, 652, 671, 671, 721, 742, 752, 753, 777, 781, 791, 801, 822, 830, 833, 841, 869, 869, 942, 942, 978, 978, 1280, 1283, 1408, 1478, 1615, 1615, 1655, 1695, 1730, 1730, 1868, 1868, 1902, 1905, 1929, 1929], "frequencies_at_zone_boundary_cm-1": {"q = (0, 1/2, 0)": [47, 47, 58, 58, 83, 83, 94, 94, 124, 124, 141, 141, 160, 160, 180, 180, 191, 191, 208, 208, 217, 217, 252, 252, 257, 257, 271, 271, 285, 285, 334, 334, 366, 366, 499, 499, 519, 519, 597, 597, 645, 645, 671, 671, 731, 731, 751, 751, 779, 779, 813, 813, 818, 818, 851, 851, 869, 869, 942, 942, 978, 978, 1282, 1282, 1478, 1478, 1615, 1615, 1701, 1701, 1731, 1731, 1868, 1868, 1903, 1903, 1929, 1929], "q = (0, 0, 1/2)": [70, 82, 88, 98, 102, 111, 112, 121, 146, 157, 160, 161, 166, 170, 188, 190, 190, 192, 197, 204, 212, 229, 239, 247, 255, 261, 276, 282, 316, 325, 327, 339, 348, 349, 495, 501, 600, 603, 657, 657, 658, 674, 678, 733, 735, 760, 764, 769, 773, 774, 790, 801, 806, 814, 819, 827, 892, 893, 898, 903, 904, 906, 1281, 1282, 1415, 1416, 1599, 1599, 1646, 1668, 1741, 1745, 1883, 1886, 1905, 1905, 1918, 1918], "q = (0, 1/2, 1/2)": [79, 79, 101, 101, 102, 102, 115, 115, 150, 150, 154, 154, 165, 165, 192, 192, 199, 199, 202, 202, 224, 224, 241, 241, 245, 245, 290, 290, 319, 319, 326, 326, 350, 350, 498, 498, 602, 602, 657, 657, 669, 669, 723, 723, 734, 734, 765, 765, 771, 771, 788, 788, 812, 812, 824, 824, 892, 892, 900, 900, 905, 905, 1281, 1281, 1416, 1416, 1599, 1599, 1658, 1658, 1743, 1743, 1884, 1884, 1905, 1905, 1918, 1918], "q = (1/2, 1/2, 0)": [85, 85, 87, 87, 99, 99, 107, 107, 129, 129, 134, 134, 172, 172, 173, 173, 206, 206, 214, 214, 217, 217, 221, 221, 253, 253, 269, 269, 272, 272, 315, 315, 373, 373, 542, 542, 618, 618, 633, 633, 666, 666, 705, 705, 721, 721, 730, 730, 751, 751, 787, 787, 809, 809, 832, 832, 865, 865, 938, 938, 979, 979, 1357, 1357, 1410, 1410, 1584, 1584, 1671, 1671, 1760, 1760, 1878, 1878, 1899, 1899, 1926, 1926], "q = (1/2, 0, 0)": [88, 88, 92, 92, 97, 97, 108, 108, 117, 117, 146, 146, 161, 161, 177, 177, 195, 195, 213, 213, 217, 217, 240, 240, 252, 252, 267, 267, 269, 269, 317, 317, 372, 372, 541, 541, 619, 619, 632, 632, 666, 666, 705, 705, 722, 722, 731, 731, 750, 750, 786, 786, 809, 809, 832, 832, 865, 865, 938, 938, 979, 979, 1358, 1358, 1409, 1409, 1584, 1584, 1672, 1672, 1760, 1760, 1878, 1878, 1899, 1899, 1926, 1926], "q = (1/2, 0, 1/2)": [89, 89, 93, 93, 109, 109, 134, 134, 142, 142, 153, 153, 166, 166, 179, 179, 198, 198, 201, 201, 230, 230, 240, 240, 246, 246, 288, 288, 308, 308, 338, 338, 350, 350, 631, 631, 667, 667, 672, 672, 690, 690, 704, 704, 721, 721, 739, 739, 770, 770, 770, 770, 811, 811, 811, 811, 885, 885, 890, 890, 906, 906, 1361, 1361, 1363, 1363, 1626, 1626, 1657, 1657, 1713, 1713, 1880, 1880, 1904, 1904, 1927, 1927], "q = (1/2, 1/2, 1/2)": [90, 90, 92, 92, 104, 104, 135, 135, 141, 141, 158, 158, 165, 165, 192, 192, 196, 196, 201, 201, 202, 202, 249, 249, 255, 255, 286, 286, 307, 307, 338, 338, 349, 349, 635, 635, 672, 672, 673, 673, 678, 678, 702, 702, 726, 726, 736, 736, 771, 771, 773, 773, 811, 811, 811, 811, 885, 885, 891, 891, 906, 906, 1362, 1362, 1362, 1362, 1625, 1625, 1657, 1657, 1714, 1714, 1880, 1880, 1904, 1904, 1927, 1927]}, "dispersion_cm-1": {"(ζ, 0, 0)": {"ζ = 0": [0, 0, 0, 77, 87, 91, 93, 114, 119, 127, 134, 154, 162, 163, 170, 190, 194, 198, 205, 214, 217, 222, 232, 242, 254, 254, 255, 269, 283, 296, 316, 340, 365, 372, 503, 516, 522, 573, 596, 600, 638, 652, 671, 677, 721, 742, 752, 753, 777, 781, 791, 801, 822, 830, 833, 841, 869, 869, 942, 942, 978, 979, 1283, 1348, 1408, 1479, 1615, 1615, 1655, 1697, 1730, 1754, 1868, 1868, 1902, 1905, 1929, 1929], "ζ = 1/4*": [49, 49, 81, 91, 92, 96, 97, 115, 115, 124, 138, 153, 153, 170, 176, 185, 186, 202, 210, 215, 218, 219, 228, 251, 253, 253, 257, 260, 280, 293, 303, 337, 366, 374, 528, 531, 586, 603, 612, 618, 633, 647, 671, 680, 723, 739, 751, 752, 762, 779, 789, 803, 806, 818, 832, 833, 867, 867, 940, 940, 979, 979, 1310, 1366, 1395, 1455, 1599, 1599, 1659, 1688, 1744, 1758, 1873, 1873, 1900, 1902, 1927, 1928], "ζ = 1/2": [88, 88, 92, 92, 97, 97, 108, 108, 117, 117, 146, 146, 161, 161, 177, 177, 195, 195, 213, 213, 217, 217, 240, 240, 252, 252, 267, 267, 269, 269, 317, 317, 372, 372, 541, 541, 619, 619, 632, 632, 666, 666, 705, 705, 722, 722, 731, 731, 750, 750, 786, 786, 809, 809, 832, 832, 865, 865, 938, 938, 979, 979, 1358, 1358, 1409, 1409, 1584, 1584, 1672, 1672, 1760, 1760, 1878, 1878, 1899, 1899, 1926, 1926]}, "(0, ζ, 0)": {"ζ = 0": [0, 0, 0, 77, 87, 91, 93, 114, 119, 126, 134, 153, 162, 170, 178, 178, 194, 198, 198, 205, 214, 217, 242, 254, 254, 255, 269, 283, 283, 296, 315, 340, 365, 372, 495, 503, 516, 522, 596, 600, 638, 652, 671, 672, 721, 742, 752, 753, 777, 781, 801, 808, 822, 833, 841, 855, 869, 869, 942, 942, 978, 979, 1280, 1283, 1477, 1479, 1615, 1615, 1695, 1706, 1730, 1731, 1868, 1868, 1902, 1905, 1929, 1929], "ζ = 1/4*": [24, 30, 43, 67, 78, 93, 93, 114, 120, 124, 130, 154, 156, 168, 177, 180, 192, 194, 203, 208, 215, 217, 247, 252, 253, 261, 265, 280, 283, 291, 323, 340, 365, 370, 496, 502, 517, 521, 596, 599, 640, 650, 671, 672, 724, 739, 752, 752, 777, 780, 805, 811, 820, 827, 846, 854, 869, 869, 942, 942, 978, 979, 1281, 1283, 1477, 1478, 1615, 1615, 1697, 1705, 1730, 1731, 1868, 1868, 1902, 1904, 1929, 1929], "ζ = 1/2": [47, 47, 58, 58, 83, 83, 94, 94, 124, 124, 141, 141, 160, 160, 180, 180, 191, 191, 208, 208, 217, 217, 252, 252, 257, 257, 271, 271, 285, 285, 334, 334, 366, 366, 499, 499, 519, 519, 597, 597, 645, 645, 671, 671, 731, 731, 751, 751, 779, 779, 813, 813, 818, 818, 851, 851, 869, 869, 942, 942, 978, 978, 1282, 1282, 1478, 1478, 1615, 1615, 1701, 1701, 1731, 1731, 1868, 1868, 1903, 1903, 1929, 1929]}, "(0, 0, ζ)": {"ζ = 0": [0, 0, 0, 77, 87, 91, 93, 114, 126, 134, 153, 155, 162, 163, 170, 178, 194, 198, 198, 205, 214, 217, 232, 242, 254, 255, 269, 283, 296, 315, 317, 340, 365, 372, 495, 503, 516, 522, 596, 600, 652, 671, 671, 684, 721, 748, 752, 777, 781, 791, 801, 803, 822, 830, 833, 841, 869, 869, 942, 942, 978, 978, 1280, 1283, 1408, 1479, 1615, 1655, 1675, 1695, 1730, 1730, 1868, 1868, 1902, 1905, 1929, 1929], "ζ = 1/4*": [57, 69, 79, 89, 96, 107, 110, 118, 119, 155, 160, 161, 163, 169, 171, 171, 192, 194, 194, 202, 213, 229, 236, 236, 261, 283, 288, 292, 297, 311, 318, 334, 348, 352, 497, 499, 581, 582, 600, 602, 660, 673, 676, 706, 727, 756, 757, 774, 779, 780, 799, 812, 814, 818, 825, 832, 875, 876, 926, 927, 947, 948, 1281, 1282, 1411, 1440, 1651, 1656, 1656, 1680, 1681, 1707, 1896, 1898, 1902, 1902, 1916, 1917], "ζ = 1/2": [70, 82, 88, 98, 102, 111, 112, 121, 146, 157, 160, 161, 166, 170, 188, 190, 190, 192, 197, 204, 212, 229, 239, 247, 255, 261, 276, 282, 316, 325, 327, 339, 348, 349, 495, 501, 600, 603, 657, 657, 658, 674, 678, 733, 735, 760, 764, 769, 773, 774, 790, 801, 806, 814, 819, 827, 892, 893, 898, 903, 904, 906, 1281, 1282, 1415, 1416, 1599, 1599, 1646, 1668, 1741, 1745, 1883, 1886, 1905, 1905, 1918, 1918]}}, "density_of_states": {"bin_width_cm-1": 100, "percent_of_modes": [7, 17, 13, 7, 0, 3, 9, 10, 8, 5, 0, 0, 1, 2, 2, 0, 6, 2, 3, 5]}, "mean_frequency_cm-1": 703, "mean_frequency_by_element_cm-1": {"Na": 155, "Mg": 244, "Ru": 188, "H": 1019}, "debye_temperature_of_the_mean_frequency_K": 1348, "widest_gap_cm-1": 301, "branch_groups": [{"branches": 34, "range_cm-1": [0, 374], "kinetic_energy_percent": {"Na": 35, "Mg": 34, "Ru": 17, "H": 14}}, {"branches": 22, "range_cm-1": [495, 855], "kinetic_energy_percent": {"H": 98}}, {"branches": 6, "range_cm-1": [865, 979], "kinetic_energy_percent": {"H": 99}}, {"branches": 4, "range_cm-1": [1280, 1479], "kinetic_energy_percent": {"H": 99}}, {"branches": 6, "range_cm-1": [1584, 1760], "kinetic_energy_percent": {"H": 98}}, {"branches": 6, "range_cm-1": [1868, 1929], "kinetic_energy_percent": {"H": 100}}], "zero_point_energy_meV_per_atom": 130.7, "vibrational_free_energy_meV_per_atom": {"50 K": 131, "100 K": 129, "200 K": 123, "298 K": 111, "600 K": 48, "1000 K": -81}, "vibrational_entropy_J_per_K_mol_atoms": {"50 K": 0.9, "100 K": 3.7, "200 K": 9.3, "298 K": 14.1, "600 K": 25.5, "1000 K": 36.1}, "isochoric_heat_capacity_J_per_K_mol_atoms": {"50 K": 2.3, "100 K": 6.0, "200 K": 10.4, "298 K": 13.5, "600 K": 19.0, "1000 K": 22.1}, "isochoric_specific_heat_at_298_K_J_per_g_K": 0.859, "mean_on_site_force_constant_N_per_m": {"Na": 38, "Mg": 103, "Ru": 511, "H": 77}, "rms_displacement_along_one_axis_at_298_K_Å": {"Na": 0.141, "Mg": 0.099, "Ru": 0.079, "H": 0.176}, "rms_displacement_along_one_axis_at_0_K_Å": {"Na": 0.074, "Mg": 0.058, "Ru": 0.037, "H": 0.149}, "rms_displacement_by_axis_at_298_K_Å": {"Na": {"a": 0.121, "b": 0.117, "c": 0.177}, "Mg": {"a": 0.111, "b": 0.091, "c": 0.092}, "Ru": {"a": 0.086, "b": 0.082, "c": 0.067}, "H": {"a": 0.176, "b": 0.176, "c": 0.175}}}, "ground_state": {"method": "r²SCAN", "program": "dft", "energy_above_hull_meV_per_atom": 0, "magnetic_order": "none"}, "notes_on_the_results": {"notes": ["The optical frequencies at Γ are without the shift of the longitudinal modes, which takes none above the highest.", "The zone's boundary is listed only where a wave doubles the cell. The softest mode there has 50% of its kinetic energy on Ru, 24% on Mg and 21% on Na, and moves the atoms mostly along a."]}, "run_times": {"this_property": ["r²SCAN single point (26 atoms, 64 k-points): 17 s on 4 vCPUs (AMD EPYC).", "r²SCAN single point, 108 runs: from 8 s (26 atoms, 64 k-points) to 22 s (52 atoms, 32 k-points) on 16 vCPUs (AMD EPYC), summing to 27 min.", "r²SCAN DFPT permittivity and Born charges with their ground state (26 atoms, 40 k-points, further k-points of its own for the field's response): 15 s on 16 vCPUs (AMD EPYC).", "phonopy, phonon spectrum and thermal properties from given force constants (26 atoms): 6 s on 4 vCPUs (AMD EPYC).", "phonopy, phonon density of states from given force constants (26 atoms): 3 s on 4 vCPUs (AMD EPYC).", "phonopy, phonon dispersion from given force constants (26 atoms): 2 s on 4 vCPUs (AMD EPYC).", "Together these used 7.4 vCPU-hours."]}}